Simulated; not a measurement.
{"formula": "C6H10Cu4I4N8S2", "space_group": "P-1", "property": "electric field gradients and quadrupole couplings", "method": {"name": "r²SCAN+rVV10", "program": "dft", "known_error": "In our tests on 74 crystals, 83 quadrupole couplings of various elements lay typically 10% from the measured ones, and within 25% four times in five, though small ones can be far off."}, "notes": ["The gradients are for atoms at rest. Vzz is the tensor's principal value of largest size. A coupling is the size of eQVzz/h, for the isotope's tabulated quadrupole moment Q (Stone, IAEA, INDC(NDS)-0833, 2021). A site's number counts its element's sites in the structure's order.", "Spin–orbit coupling is left out, which can move the gradients at and beside I. In our tests it moved some heavy elements' by next to nothing, and Bi's in Bi₂Se₃ by over half.", "Our tests had no ²H, and no ¹⁴N in a molecule. Where water or a CH₃, NH₃ or NH₄ group turns, a measured coupling is an average, and can be far smaller.", "The remaining notes are on the crystal's structure and ground state.", "r²SCAN binds monovalent Cu in halides too weakly against divalent Cu and the metal, by 0.3 to 0.5 eV for each Cu atom in our tests against measurement. So it makes the real CuCl, CuBr and CuI unstable, and halides with less Cu too stable.", "r²SCAN+rVV10 puts Cu's and Ag's filled d levels too high, so such a compound's gap is typically 0.6 to 1.1 eV too narrow, and can close."], "caution": "Some of these results are doubtful; see the notes after them.", "values": {"sites": {"Cu1": {"Vzz_1e21_V_per_m2": -4.67, "asymmetry": 0.19, "Vzz_axis": "towards a neighbouring N", "isotope": "63Cu", "quadrupole_coupling_size_MHz": 24.8, "highest_NQR_line_MHz": 12.5}, "Cu2": {"Vzz_1e21_V_per_m2": -3.57, "asymmetry": 0.39, "Vzz_axis": "towards a neighbouring N", "isotope": "63Cu", "quadrupole_coupling_size_MHz": 19.0, "highest_NQR_line_MHz": 9.73}, "C1": {"Vzz_1e21_V_per_m2": 3.22, "asymmetry": 0.32}, "C2": {"Vzz_1e21_V_per_m2": -1.17, "asymmetry": 0.26}, "C3": {"Vzz_1e21_V_per_m2": 4.3, "asymmetry": 0.05}, "N1": {"Vzz_1e21_V_per_m2": -6.55, "asymmetry": 0.99, "isotope": "14N", "quadrupole_coupling_size_MHz": 3.24, "highest_NQR_line_MHz": 3.23}, "N2": {"Vzz_1e21_V_per_m2": -6.87, "asymmetry": 0.89, "isotope": "14N", "quadrupole_coupling_size_MHz": 3.4, "highest_NQR_line_MHz": 3.31}, "N3": {"Vzz_1e21_V_per_m2": -5.39, "asymmetry": 0.69, "isotope": "14N", "quadrupole_coupling_size_MHz": 2.67, "highest_NQR_line_MHz": 2.46}, "N4": {"Vzz_1e21_V_per_m2": -8.44, "asymmetry": 0.78, "isotope": "14N", "quadrupole_coupling_size_MHz": 4.17, "highest_NQR_line_MHz": 3.95}, "H1": {"Vzz_1e21_V_per_m2": 2.67, "asymmetry": 0.04, "isotope": "2H", "quadrupole_coupling_size_MHz": 0.184, "highest_NQR_line_MHz": 0.14}, "H2": {"Vzz_1e21_V_per_m2": 2.74, "asymmetry": 0.08, "isotope": "2H", "quadrupole_coupling_size_MHz": 0.189, "highest_NQR_line_MHz": 0.146}, "H3": {"Vzz_1e21_V_per_m2": 2.72, "asymmetry": 0.08, "isotope": "2H", "quadrupole_coupling_size_MHz": 0.188, "highest_NQR_line_MHz": 0.145}, "H4": {"Vzz_1e21_V_per_m2": 2.69, "asymmetry": 0.07, "isotope": "2H", "quadrupole_coupling_size_MHz": 0.186, "highest_NQR_line_MHz": 0.143}, "H5": {"Vzz_1e21_V_per_m2": 2.7, "asymmetry": 0.08, "isotope": "2H", "quadrupole_coupling_size_MHz": 0.186, "highest_NQR_line_MHz": 0.143}, "S": {"Vzz_1e21_V_per_m2": -26.6, "asymmetry": 0.73, "isotope": "33S", "quadrupole_coupling_size_MHz": 44.6, "highest_NQR_line_MHz": 24.2}, "I1": {"Vzz_1e21_V_per_m2": 30.8, "asymmetry": 0.62, "isotope": "127I", "quadrupole_coupling_size_MHz": 513, "highest_NQR_line_MHz": 144}, "I2": {"Vzz_1e21_V_per_m2": -32.5, "asymmetry": 0.44, "isotope": "127I", "quadrupole_coupling_size_MHz": 541, "highest_NQR_line_MHz": 157}}}, "structure": {"cell": {"a": 7.854, "b": 8.137, "c": 9.02, "alpha": 111.48, "beta": 98.59, "gamma": 107.79}, "sites": [["Cu", "2i", 0.0302, 0.3476, 0.4561], ["Cu", "2i", 0.3758, 0.5871, 0.526], ["C", "2i", 0.0419, 0.9909, 0.076], ["C", "2i", 0.2677, 0.0414, 0.8169], ["C", "2i", 0.4184, 0.6919, 0.0044], ["N", "2i", 0.2149, 0.8605, 0.7051], ["N", "2i", 0.3738, 0.8284, 0.7012], ["N", "2i", 0.456, 0.1147, 0.8769], ["N", "2i", 0.4803, 0.0189, 0.1975], ["H", "2i", 0.1125, 0.129, 0.1857], ["H", "2i", 0.1425, 0.9238, 0.0563], ["H", "2i", 0.2863, 0.6948, 0.9508], ["H", "2i", 0.3935, 0.5997, 0.0681], ["H", "2i", 0.4816, 0.6399, 0.9067], ["S", "2i", 0.1329, 0.1722, 0.8758], ["I", "2i", 0.1046, 0.5512, 0.2808], ["I", "2i", 0.3134, 0.2676, 0.5488]], "relaxed_in": "r²SCAN+rVV10", "starting_structure": "a measured one from the Crystallography Open Database"}, "ground_state": {"method": "r²SCAN+rVV10", "program": "dft", "energy_above_hull_meV_per_atom": 287, "magnetic_order": "none"}, "notes_on_the_results": {"notes": ["By Löwdin's projections, Cu1's d orbitals hold 9.85 electrons, and dxy + dx²−y² − (dxz + dyz)/2 − dz² is +0.02, with z along the axis of Vzz; Cu2's d orbitals hold 9.84 electrons, and dxy + dx²−y² − (dxz + dyz)/2 − dz² is +0.02, with z along the axis of Vzz. These counts move charge from anions to cations, so they compare only between sites with like neighbours, and to about 0.03 electron. A positive imbalance makes Vzz more positive, but uneven p orbitals, which aren't counted, often outweigh it.", "Where the asymmetry is near 1, Vzz's sign and axis say little."]}, "run_times": {"this_property": ["r²SCAN+rVV10 single point with electric field gradients (34 atoms, 80 k-points): 37 s on 16 vCPUs (AMD EPYC).", "r²SCAN+rVV10 single point (34 atoms, 80 k-points): 50 s on 16 vCPUs (AMD EPYC).", "Together these used 23 vCPU-minutes."]}}